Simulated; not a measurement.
{"formula": "MoO3", "space_group": "Pnma", "property": "relaxed structure and ground state", "method": {"name": "RPBE", "program": "dft", "in_general": "The crystal is relaxed with density functional theory in a plane-wave PAW code, using RPBE, a GGA functional, with spin. DFT starts from a learned potential's guess (PET-MAD or PET-OMat) where that lies near the starting structure, and from the starting structure too where the guess goes far. A few collinear magnetic orders are tried wherever a moment survives, and the relaxation keeps the starting symmetry unless such an order lowers it. All this is at 0 K, for perfectly ordered crystals, without zero-point energy, spin–orbit coupling, a Hubbard U or long-range dispersion forces."}, "caution": "Some of these results are doubtful; see the notes after them.", "values": {"volume_Å3_per_atom": 16.81, "density_g_per_cm3": 3.55, "formation_energy_eV_per_atom": -1.809, "band_gap_eV": 2.3, "least_direct_gap_eV": 3.07, "magnetic_order": "none"}, "structure": {"cell": {"a": 18.209, "b": 3.659, "c": 4.037}, "sites": [["Mo", "4c", 0.0874, 0.25, 0.0772], ["O", "4c", 0.076, 0.25, 0.5074], ["O", "4c", 0.1793, 0.25, 0.0331], ["O", "4c", 0.4445, 0.25, 0.4945]], "relaxed_in": "RPBE", "starting_structure": "a measured one from the Crystallography Open Database", "before_relaxation": {"space_group": "Pnma", "cell": {"a": 13.86, "b": 3.697, "c": 3.962}, "sites": [["Mo", "4c", 0.1013, 0.25, 0.085], ["O", "4c", 0.0881, 0.25, 0.5211], ["O", "4c", 0.2212, 0.25, 0.0348], ["O", "4c", 0.4361, 0.25, 0.5019]]}}, "measured": ["Measured at an unlisted temperature: a = 13.860 Å, b = 3.697 Å and c = 3.962 Å (Sitepu, Powder Diffraction, 2009; COD 9014987). The relaxed volume is 32.5% larger. In the measured cell, the relaxed fractional coordinates put every atom within 0.59 Å of its measured place."], "notes_on_the_results": {"notes": ["Relaxed MoO₃: space group Pnma, 16 atoms in the primitive cell, 16.81 Å³ per atom, 3.55 g/cm³", "Neighbours: Mo has 6 O (4 at 1.68 to 1.95, 1 at 2.31 and 1 at 2.62 Å) [MoO₆ octahedron, uneven bonds, angles 72 to 106°]. O1 has 2 Mo at 1.75 and 2.31 Å (168° apart). O2 has 1 Mo at 1.68 Å. O3 has 3 Mo (2 at 1.95 and 1 at 2.62 Å, the nearest two 140° apart). The shortest Mo–Mo distance is 3.66 Å.", "The strongest bonds, judged by their lengths, form layers, and the shortest contact between those is O–O at 3.75 Å.", "DFT ends in this structure from a learned potential's guess, which lay near the starting structure.", "Formation energy: −1.809 eV per atom, from bcc Mo (space group Im-3m) and O₂ molecules.", "Magnetism: no moments survive from a start with parallel spins.", "Band gap (RPBE): 2.30 eV, indirect, from the zone-boundary point k = (0, 0.5, 0.5) to Γ. The least direct gap is 3.07 eV, at Γ. Here k is in the reciprocal axes of the conventional cell."], "on_the_method": {"caveats": ["Its layers, chains or molecules are all but unbound in this functional, so its volume probably depends on where the relaxation stopped."]}}, "run_times": {"this_calculation": ["RPBE single point (16 atoms, 50 k-points, spin-polarised): 9 s on 4 vCPUs (AMD EPYC).", "RPBE relaxation, 2 runs (16 atoms): 8 s (40 k-points, 2 steps) and 93 s (50 k-points, 30 steps) on 4 vCPUs (AMD EPYC).", "RPBE relaxation (16 atoms, 160 k-points, 2 steps): 7 s on 16 vCPUs (AMD EPYC).", "RPBE single point with band energies, 2 runs (16 atoms, 40 k-points): 6 s (bands at 21 k-points) and 14 s (bands at 62 k-points) on 4 vCPUs (AMD EPYC).", "Together these used 11 vCPU-minutes."]}}